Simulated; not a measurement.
{"formula": "K2Pb(OH)6", "space_group": "R-3", "property": "surface energy and band edges", "of": {"face": "(0 0 0 1)", "termination": "3 H, with 3 O at 0.55 Å beneath it as cut"}, "method": {"name": "r²SCAN on a slab, with HSE06 for the band edges that are marked so", "program": "dft", "known_error": "In our tests on ten faces, ionisation energies were on average 0.4 eV off in HSE06 and 0.8 in r²SCAN, and up to 1.1 and 1.7 too low (MgO), and seven faces' affinities 0.3 and 0.4 eV off on average, and up to 0.9 and 1.2; the surface energy is untested."}, "notes": ["The slab is bare and stoichiometric. A learned potential (PET-OMat) chose its cut and starting positions, from which r²SCAN relaxed it, with its middle held. A reconstruction may have been missed.", "The remaining notes are on the crystal's structure and ground state.", "The gap in r²SCAN is typically 20 to 30% too narrow, by our tests."], "values": {"surface_energy_J_per_m2": 0.22, "ionisation_energy_eV": 5.64, "electron_affinity_eV": 2.83, "ionisation_energy_hse06_eV": 6.33, "electron_affinity_hse06_eV": 2.53, "gap_at_face_eV": 2.81, "tensile_surface_stress_averaged_over_directions_N_per_m": 0.2, "outer_atoms_move_out_from_slab_middle_A": {"H": 0.13}}, "structure": {"cell": {"a": 6.641, "c": 12.839}, "sites": [["K", "6c", 0, 0, 0.2875], ["Pb", "3a", 0, 0, 0], ["O", "18f", 0.0293, 0.4472, 0.762], ["H", "18f", 0.0018, 0.449, 0.1953]], "relaxed_in": "r²SCAN", "starting_structure": "a calculated one from the Materials Project", "slab": {"atoms": 75, "thickness_A": 21.4, "surface_cell": {"a": 6.64, "b": 6.64, "gamma": 120.0}}}, "ground_state": {"method": "r²SCAN", "program": "dft", "energy_above_hull_meV_per_atom": 0, "magnetic_order": "none"}, "notes_on_the_results": {"notes": ["The cut breaks only long contacts and hydrogen bonds, 15.7 K–O (3.06 Å) and 15.7 H···O (1.84 Å) per nm², for the two new faces together.", "The values leave out spin–orbit coupling, which takes the crystal's gap from 2.81 to 2.82 eV, and can move both band edges."]}, "run_times": {"this_property": ["The learned potential PET-OMat, first guess at the structure, which DFT may not use (15 atoms): 14 s on 4 vCPUs (AMD EPYC).", "The learned potential PET-OMat, screening and relaxations of candidate slabs, 3 runs (at most 128 atoms): from 1.7 min (1 face) to 9.4 min (12 faces) on 16 vCPUs (AMD EPYC), summing to 15 min.", "r²SCAN relaxation in a fixed cell, 6 runs (cell with vacuum): from 11 s (30 atoms, 9 k-points, 7 steps) to 32 s (60 atoms, 6 k-points, 7 steps) on 16 vCPUs, summing to 1.8 min.", "r²SCAN single point, 7 runs (cell with vacuum): from 9 s (45 atoms, 16 k-points) to 21 s (90 atoms, 12 k-points) on 16 vCPUs, summing to 90 s.", "r²SCAN single point, 5 runs: from 10 s (15 atoms, 80 k-points) to 14 s (30 atoms, 9 k-points, cell with vacuum) on 4 vCPUs (AMD EPYC), summing to 60 s.", "r²SCAN single point with band energies, 3 runs (cell with vacuum): from 17 s (75 atoms, 16 k-points, bands at 8 k-points) to 49 s (90 atoms, 12 k-points, bands at 29 k-points) on 16 vCPUs, summing to 93 s.", "r²SCAN single point with band energies, 2 runs (15 atoms, bands at 1 k-point): 6 s (4×4×4 k-mesh) and 6 s (50 k-points) on 4 vCPUs (AMD EPYC).", "HSE06 single point (15 atoms, 4×4×4 k-mesh): 12 s on 16 vCPUs (AMD EPYC).", "HSE06 single point, 3 runs (cell with vacuum): from 21 s (45 atoms, 4 k-points) to 63 s (60 atoms, 6 k-points) on 16 vCPUs (AMD EPYC), summing to 1.8 min.", "Together these used 5.9 vCPU-hours.", "These runs were for 3 cuts of its faces together."]}}